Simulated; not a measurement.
{"formula": "CaGa4O7", "space_group": "C2/c", "property": "doping limits", "method": {"name": "r²SCAN supercells of the charged native defects, at one k-point, corrected for their size, and set against HSE06's band edges", "program": "VASP 6.6.1, with our DFT code for the band edges and the permittivity, and pydefect 0.10.1 for the correction", "known_error": "Where two crystals' limits differed by 0.75 eV or more, the one with the lower value had reached the higher measured carrier density in 26 of 26 p-type pairs, mostly against three oxides, and 36 of 47 n-type ones, and in wide gaps the limits can be too hopeful by 0.7 eV or more."}, "notes": ["The limits are from vacancies of Ca, Ga and O; interstitial Ca, Ga and O; the antisites O on Ca, O on Ga, Ca on O, Ga on O, Ga on Ca and Ca on Ga. Of the sites of O, only three were calculated. Net charges are in brackets, with any spin. With its electrons paired, each is taken at its usual charges, or, if it has none, at growing charges of both signs, up to one that is too great for it, and beyond 4 only as far as its ions' full charges lead. Unpaired electrons are tried where one of those states has a level for them. A listed state needn't be the defect's stable one anywhere in the gap, and at a high charge may include carriers that the host traps beside it. The supercell has 96 atoms, and its images lie 10.7 Å apart. There, at one mean-value k-point, away from Γ, VASP relaxed 106 defect structures with PBEsol, and then, with r²SCAN, each defect's best at each charge that it held. A relaxation stops, often at its first step in the second functional, once it is predicted to gain under 4 meV more in the first or 8 meV in the second, and that gain is counted. One that runs out of steps may have up to 50 meV left. The size correction (after Kumagai and Oba) uses a static permittivity of 7.0 to 15.1 by axis.", "A limit is the Fermi level at which the first of these native defects costs nothing, and says nothing of whether a dopant dissolves or is shallow.", "Aligned by the mean electrostatic potential, HSE06's valence-band top lies 0.79 eV below r²SCAN's, and its conduction-band bottom 0.38 eV above r²SCAN's, whose gap is 3.30 eV with the supercell's settings. HSE06 can make a gap this wide too narrow, and both limits too hopeful. In our tests the limits were up to 0.7 eV too hopeful in main-group oxides and nitrides, and the gaps fell shortest in salts, while those of titanates and a tantalate were about right. The chemical potentials are bounded by the crystal's competing phases, calculated in our DFT code with r²SCAN at 0 K, and by O₂ at 1000 K and 1 bar, with free energies from CODATA and the NIST-JANAF tables. Any lower form of its own formula is ignored.", "The remaining notes are on the crystal's structure and ground state.", "The gap in r²SCAN is typically 20 to 30% too narrow, by our tests."], "structure": {"cell": {"a": 13.113, "b": 9.119, "c": 5.617, "beta": 104.78}, "sites": [["Ca", "4e", 0, 0.2066, 0.25], ["Ga", "8f", 0.121, 0.4365, 0.7447], ["Ga", "8f", 0.16, 0.0852, 0.8134], ["O", "4e", 0, 0.464, 0.25], ["O", "8f", 0.1136, 0.25, 0.6355], ["O", "8f", 0.1141, 0.0659, 0.0935], ["O", "8f", 0.1929, 0.4384, 0.0801]], "relaxed_in": "r²SCAN", "starting_structure": "a measured one from the Crystallography Open Database"}, "values": {"host_band_gap_eV": 4.48, "p_type_limit_above_valence_band_eV": null, "n_type_limit_below_conduction_band_eV": null, "growth_for_these_limits": "the best for each doping"}, "ground_state": {"method": "r²SCAN", "program": "our DFT code", "energy_above_hull_meV_per_atom": 0, "magnetic_order": "none"}, "notes_on_the_results": {"notes": ["p-type limit: not settled, since the whole cell rearranged around interstitial Ca (2+) and one form of Ca on O (4+), which might pin first. The structures that did settle put it at 1.19 eV or more, counted from the valence-band top into the gap. With the Fermi level at that value, interstitial Ga (3+) costs nothing. This is with chemical potentials, counted from the elements at 0 K, of −5.66 eV for Ca, −3.58 eV for Ga and −1.10 eV for O, in equilibrium with O₂ gas at 1000 K and 1 bar and solid CaGa₂O₄ from the Materials Project.", "In that growth, with the Fermi level at the valence-band top, the formation energies, in the order in which the donors would pin it, are −3.58 eV for interstitial Ga (3+), −2.07 eV for the O vacancy (2+), −3.92 eV for Ca on O (4+), −0.57 eV for Ga on Ca (+), −0.01 eV for Ga on O (3+), 2.55 eV for Ga on O (2+, spin 1/2), 5.22 eV for O on Ga (3+), 5.16 eV for O on Ga (2+, spin 1/2), 4.88 eV for Ga on O (+) and 6.33 eV for O on Ga (+). Where a defect costs more at a greater charge, by these energies it never takes that charge with the Fermi level in the gap. For interstitial Ga (+), interstitial Ga (2+), O on Ca (2+), a lower form of O on Ga (+), Ca on O (2+), a lower form of Ga on O (3+), Ga on O (5+) and Ga on O (4+) there is only a rough estimate from PBEsol, by which each would pin the Fermi level later. Interstitial Ga (3+) has 4 O at 1.89 to 1.93 Å.", "n-type limit: not settled, since the whole cell rearranged around one form of interstitial O (2−) and Ca on Ga (−), which might pin first. The structures that did settle put it at −0.47 eV or more, counted from the conduction-band bottom into the gap. Only with the Fermi level at that value would interstitial O (2−) cost nothing. This is with chemical potentials, counted from the elements at 0 K, of −3.38 eV for Ca, −0.16 eV for Ga and −3.38 eV for O, in equilibrium with solid CaGa₂O₄ from the Materials Project and solid GaO from our own calculations. The limit depends on how stable solid GaO really is, for which only a predicted structure was used.", "In that growth, with the Fermi level at the conduction-band bottom, the formation energies, in the order in which the acceptors would pin it, are 0.93 eV for interstitial O (2−), 1.96 eV for the Ca vacancy (2−), 2.04 eV for Ga on Ca (−), 7.00 eV for O on Ga (3−), 2.72 eV for interstitial O (−, spin 1/2), 2.94 eV for Ga on O (−), 6.71 eV for O on Ca (2−), 4.83 eV for the Ca vacancy (−, spin 1/2) and 9.54 eV for O on Ga (−). For the Ga vacancy (3−), a lower form of O on Ca (2−), O on Ca (−), a lower form of O on Ga (3−), O on Ga (5−), O on Ga (2−), a lower form of Ga on O (−) and Ga on O (3−) there is only a rough estimate from PBEsol, by which each would pin the Fermi level later. Interstitial O (2−) has 4 Ga at 1.98 to 2.49 Å and 2 Ca at 2.53 to 2.77 Å, and 2 O atoms have moved 0.8 Å away from it.", "O on Ca (4+) is left out, since it doesn't hold that charge here, and takes electrons from the valence band or from distant atoms. O on Ca (4−) and Ca on O (2−) are left out, since each doesn't hold that charge here, and gives electrons to the conduction band or to distant atoms. Whether a defect holds a charge was tested only in PBEsol or r²SCAN, so a state that is left out might be held with the Fermi level between r²SCAN's band edge and HSE06's."]}, "run_times": {"this_property": ["Our DFT code, r²SCAN single point (24 atoms, 32 k-points): 11 s on 4 vCPUs (Intel Xeon 6975P-C).", "Our DFT code, HSE06 single point with band energies (24 atoms, 24 k-points, bands at 1 k-point): 82 s on 16 vCPUs (AMD EPYC).", "Our DFT code, r²SCAN single point with band energies (24 atoms, 60 k-points, bands at 4 k-points): 18 s on 4 vCPUs (Intel Xeon 6975P-C).", "Our DFT code, r²SCAN DFPT Γ-point phonons, permittivity and Born charges with their ground state (24 atoms, 32 k-points, further k-points of its own for the field's response): 77 s on 16 vCPUs (AMD EPYC).", "pydefect, finite-size charge corrections, 125 runs: 2 to 4 s each on 4 vCPUs, summing to 4.3 min.", "Our DFT code, r²SCAN DFPT permittivity and Born charges with their ground state (24 atoms, 32 k-points, further k-points of its own for the field's response): 33 s on 16 vCPUs (AMD EPYC).", "Our DFT code, RPA@r²SCAN dielectric matrix at one q-point with its ground state (24 atoms, 2 k-points, 1,355 empty bands, 150 eV screening cutoff): 48 s on 16 vCPUs (Intel Xeon).", "Our DFT code, DD-RSH-CAM single point (24 atoms, 24 k-points): 67 s on 16 vCPUs (Intel Xeon 6975P-C).", "Our DFT code, DD-RSH-CAM's screened stand-in single point with band energies (24 atoms, 24 k-points, bands at 1 k-point): 2.6 min on 16 vCPUs (AMD EPYC).", "Its runs, timed or not, include those on the perfect crystal, and any on an element, but not those behind its hull of competing phases."]}}